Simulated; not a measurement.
{"formula": "Co(BF4)2", "space_group": "C2/c", "property": "orbital make-up of the electronic states", "method": {"name": "r²SCAN+U+rVV10 (U = 2.3 eV on Co), with Löwdin's projections of the states", "program": "our DFT code", "known_error": "In our tests on eleven compounds of Cr to Ni, VASP's U, which acts on other orbitals than our DFT code's, gave the d states 1 to 9 points more of the valence edge, in one made the lowest empty state another band's, and moved the d states' centre up by up to 0.4 eV and the anion's p down by up to 0.6 in the five where those were compared, while another choice of orbitals often changes a share by 10 to 60% of itself."}, "notes": ["Our DFT code projects the states on free atoms' orbitals, made orthogonal by Löwdin's method, and our own script averages over energy, so counts and shares are approximate.", "A shell's centre is the mean energy of the middle 80% of its filled states, over all its element's atoms, and its marks are the means around their 10% and 90% points. Its count includes its share of the bonds, so a formally empty shell has one too.", "What a shell has below the lowest energy that is counted, as in the 2s bands of N, O and F, is left out, so its count can be short.", "Energies are from the valence-band top, and states are counted down to −12 eV. A shell may have gaps between its marks, so its centre is a mean and needn't be a level. Weight in a distant band can pull a mark far out, and the centre too.", "The U lowers the filled states of the shell that it acts on and raises the empty ones, so these figures depend on its size.", "The shares of the highest filled and the lowest empty state are means over any states that are degenerate with them. Those within 0.3 eV can differ, since a flatter band nearby can outweigh that state.", "The rest of the states lies in shells that aren't named, such as most elements' outer s, or in no orbital, as between the atoms. Most metals' empty p shells aren't projected on, so their neighbours' counts and shares take in part of that weight.", "The remaining notes are on the crystal's structure and ground state.", "In our tests on five chlorides and bromides, the gap in r²SCAN with a U was up to 1.5 eV too narrow. We have tested no fluoride, whose gap may be several eV too narrow.", "r²SCAN+U+rVV10 can choose the wrong magnetic order, or give one to a crystal that really has none."], "caution": "The crystal's structure or ground state is in some doubt; see the notes after the results.", "values": {"filled_shells": {"Co 3d": {"electrons_per_atom": 7.1, "centre_eV": -2.0, "lower_mark_eV": -5.0, "upper_mark_eV": -0.1}, "B 2p": {"electrons_per_atom": 0.8, "centre_eV": -5.89, "lower_mark_eV": -6.5, "upper_mark_eV": -4.0}, "F 2p": {"electrons_per_atom": 5.5, "centre_eV": -3.69, "lower_mark_eV": -6.7, "upper_mark_eV": -1.7}}, "shares_within_0.3_eV_of_the_valence_band_top_percent": {"Co 3d": 88, "F 2p": 12}, "shares_within_0.3_eV_of_the_conduction_band_bottom_percent": {"Co 3d": 95, "F 2p": 3, "the rest": 1}, "shares_of_the_highest_filled_state_percent": {"Co 3d": 84, "F 2p": 15}, "shares_of_the_lowest_empty_state_percent": {"Co 3d": 95, "F 2p": 3, "the rest": 1}, "other_spins_edge_below_the_valence_band_top_eV": 0.89, "other_spins_edge_above_the_conduction_band_bottom_eV": 2.16, "top_and_bottom_have_opposite_spins": false}, "structure": {"cell": {"a": 12.194, "b": 6.356, "c": 8.744, "beta": 132.51}, "sites": [["Co", "4e", 0, 0.0322, 0.25], ["B", "8f", 0.0896, 0.2585, 0.0351], ["F", "8f", 0.0599, 0.2053, 0.6436], ["F", "8f", 0.1064, 0.2345, 0.2125], ["F", "8f", 0.1303, 0.451, 0.0272], ["F", "8f", 0.1713, 0.0948, 0.0366]], "relaxed_in": "r²SCAN+U+rVV10 (U = 2.3 eV on Co)", "starting_structure": "a calculated one from the Alexandria database"}, "ground_state": {"method": "r²SCAN+U+rVV10", "program": "our DFT code", "energy_above_hull_meV_per_atom": 11, "magnetic_order": "ferromagnetic", "kind_of_order_is_decided_in_this_method": false}, "notes_on_the_results": {"notes": ["The remaining notes are on the crystal's structure and ground state.", "Started from a learned potential's guess instead, DFT relaxes the crystal into another form, with space group C2/c and 10.73 Å³ per atom, which is 33 meV per atom lower, and which the energy above the hull doesn't count.", "The magnetic order is undecided, since the lowest states are too close to rank with confidence.", "The gap depends on the order: in r²SCAN+U+rVV10 and on the same k-points, another state, with opposed spins and no net moment, has a gap that is 0.06 eV wider.", "The electrons with a U may settle in several states, and this is the lowest that a search found in this cell."]}, "run_times": {"this_property": ["Our DFT code, r²SCAN+U+rVV10 single point with density of states (22 atoms, 5×5×5 k-mesh, 11×11×11 k-mesh for the density of states, spin-polarised): 1.8 min on 16 vCPUs (AMD EPYC)."]}}